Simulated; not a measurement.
{"formula": "LiNi6O6F", "space_group": "I4/mmm", "property": "band gap", "method": {"name": "HSE06, without phonons or spin–orbit coupling", "program": "dft", "known_error": "In our tests on 44 magnetic insulators of 3d metals, HSE06 missed the measured gap, mostly an edge of absorption, by 0.7 eV on average, and was usually too wide."}, "notes": ["Whether the gap is direct is judged in the zone of the magnetic cell, which is twice as large as the crystal's primitive cell and folds its bands.", "Excitations within a partly filled d shell can absorb light far below this gap.", "The remaining notes are on the crystal's structure and ground state.", "r²SCAN+U can choose the wrong magnetic order, or give one to a crystal that really has none."], "values": {"band_gap_eV": 4.48, "gap_type": "indirect", "least_direct_gap_eV": 4.86, "sizes_of_the_largest_moments_within_atomic_spheres_μB": {"Ni": 1.68}}, "structure": {"cell": {"a": 2.944, "c": 29.312}, "sites": [["Li", "2a", 0, 0, 0], ["Ni", "4e", 0, 0, 0.1425], ["Ni", "4e", 0, 0, 0.2857], ["Ni", "4e", 0, 0, 0.4278], ["O", "4e", 0, 0, 0.0709], ["O", "4e", 0, 0, 0.2142], ["O", "4e", 0, 0, 0.3572], ["F", "2b", 0, 0, 0.5]], "relaxed_in": "r²SCAN+U (U = 2.4 eV on Ni)", "starting_structure": "a calculated one from the Materials Project"}, "ground_state": {"method": "r²SCAN+U", "program": "dft", "energy_above_hull_meV_per_atom": 30, "band_gap_eV": 3.38, "magnetic_order": "antiferromagnetic"}, "run_times": {"this_property": ["HSE06 single point with band energies (28 atoms, 49 k-points, bands at 7 k-points, spin-polarised): 2.0 min on 16 vCPUs (Intel Xeon)."]}}